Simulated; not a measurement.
{"series": "Permittivity and gap: anatase TiO₂ with 2 Al for Ti and 1 O vacancy in 8 formula units, in the lowest arrangement found, as a (hkl) film at +2% biaxial strain", "what_changes": "the film's plane", "about": "These values are gathered from the members' own records, and the series may have further members that aren't given here. A pair of members is compared in the methods that have both. The methods disagree on it if two put it in opposite orders, each by more than any stated margin, and it's otherwise too close to tell if one is within that margin. Signs are counted likewise. A percentage is null where the mean size is within the margin. Agreement between methods doesn't show that they're right.", "quantities": [{"quantity": "1000 over the static permittivity normal to the film", "methods_and_checks": ["DFT in VASP at 0 K, in small ordered cells, from structures that the learned potential PET-MAD proposed. Each functional has its own relaxations. A ferroelectric cell's permittivity is that of one frozen domain. So a dopant or strain that makes it more polar can lower it here, and yet raise it at room temperature, by bringing the Curie point nearer. No such permittivity has a check against measurements. Of the checks against measurements that bear on such cells, r²SCAN+rVV10 passed 1 and missed 4, as the members' records say. It missed the check of changes with doping and alloying. A doped cell is one arrangement in one shape of cell, either of which can decide the sign of a change."], "members": [{"member": "(001)", "note": "Its own record lists a doubt."}, {"member": "(101)", "note": "The anatase cell is at the edge of what counts as that phase, since in the LDA its bonds or its shape have changed by more than the search itself allowed. Its own record lists a doubt."}]}, {"quantity": "1000 over the mean static permittivity", "methods_and_checks": ["DFT in VASP at 0 K, in small ordered cells, from structures that the learned potential PET-MAD proposed. Each functional has its own relaxations. A ferroelectric cell's permittivity is that of one frozen domain. So a dopant or strain that makes it more polar can lower it here, and yet raise it at room temperature, by bringing the Curie point nearer. No such permittivity has a check against measurements. Of the checks against measurements that bear on such cells, r²SCAN+rVV10 passed 1 and missed 4, as the members' records say. It missed the check of changes with doping and alloying. A doped cell is one arrangement in one shape of cell, either of which can decide the sign of a change."], "members": [{"member": "(001)", "note": "Its own record lists a doubt."}, {"member": "(101)", "note": "The anatase cell is at the edge of what counts as that phase, since in the LDA its bonds or its shape have changed by more than the search itself allowed. Its own record lists a doubt."}]}, {"quantity": "the permittivity between fields of ±1 MV/cm normal to the film", "methods_and_checks": ["DFT in VASP at 0 K, in small ordered cells, from structures that the learned potential PET-MAD proposed. Each functional has its own relaxations. Of the checks against measurements that bear on such cells, r²SCAN+rVV10 passed none and missed 1, as the members' records say. A doped cell is one arrangement in one shape of cell, either of which can decide the sign of a change."], "members": [{"member": "(001)", "note": "Its own record lists a doubt."}, {"member": "(101)", "note": "The anatase cell is at the edge of what counts as that phase, since in the LDA its bonds or its shape have changed by more than the search itself allowed. Its own record lists a doubt."}]}, {"quantity": "the gap, in eV", "methods_and_checks": ["DFT in VASP at 0 K, in small ordered cells, from structures that the learned potential PET-MAD proposed. Each functional has its own relaxations, but for the hybrids and any G₀W₀, which are on the r²SCAN+rVV10 structures. Of the checks against measurements that bear on such cells, HSE06 passed 1 and missed none, as the members' records say. A doped cell is one arrangement in one shape of cell, either of which can decide the sign of a change."], "members": [{"member": "(001)", "note": "Its own record lists a doubt.", "r²SCAN+rVV10": 3.19, "PBEsol": 2.8, "LDA": 2.79, "HSE06": 4.44, "dielectric-dependent hybrid": 4.55}, {"member": "(101)", "note": "The anatase cell is at the edge of what counts as that phase, since in the LDA its bonds or its shape have changed by more than the search itself allowed. Its own record lists a doubt.", "r²SCAN+rVV10": 3.13, "PBEsol": 2.76, "LDA": 2.72, "HSE06": 4.37, "dielectric-dependent hybrid": 4.44}], "agreement": {"margin": 0.02, "all methods": {"on_each_member's_sign": {"agree": 2, "disagree": 0}, "on_each_pair's_order": {"agree": 1, "disagree": 0}}, "PBEsol against r²SCAN+rVV10": {"on_each_member's_sign": {"agree": 2, "disagree": 0}, "on_each_pair's_order": {"agree": 1, "disagree": 0}, "mean_difference": -0.38, "mean_absolute_difference_as_percent_of_the_mean_size": 12.0, "mean_absolute_difference_in_changes_between_members_as_percent_of_their_mean_size": 33.3}, "LDA against r²SCAN+rVV10": {"on_each_member's_sign": {"agree": 2, "disagree": 0}, "on_each_pair's_order": {"agree": 1, "disagree": 0}, "mean_difference": -0.405, "mean_absolute_difference_as_percent_of_the_mean_size": 12.8, "mean_absolute_difference_in_changes_between_members_as_percent_of_their_mean_size": 16.7}, "HSE06 against r²SCAN+rVV10": {"on_each_member's_sign": {"agree": 2, "disagree": 0}, "on_each_pair's_order": {"agree": 1, "disagree": 0}, "mean_difference": 1.25, "mean_absolute_difference_as_percent_of_the_mean_size": 39.4, "mean_absolute_difference_in_changes_between_members_as_percent_of_their_mean_size": 16.7}, "dielectric-dependent hybrid against r²SCAN+rVV10": {"on_each_member's_sign": {"agree": 2, "disagree": 0}, "on_each_pair's_order": {"agree": 1, "disagree": 0}, "mean_difference": 1.34, "mean_absolute_difference_as_percent_of_the_mean_size": 42.2, "mean_absolute_difference_in_changes_between_members_as_percent_of_their_mean_size": 83.3}}}]}